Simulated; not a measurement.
{"material": "amorphous Ga₇₉Si₂₁ oxide", "family": "amorphous oxide semiconductors", "design": {"base": "Ga", "second": "Si", "second_percent": 21, "third": null, "third_percent": 0, "fourth": null, "fourth_percent": 0}, "nominal_atomic_percent": {"Ga": 30.33, "O": 61.61, "Si": 8.06}, "method": "The learned potential PET-MAD-S 1.6 cooled 6 melts of about 99 atoms (starting temperature 3600 to 4000 K) at 79 to 89 K/ps, with its pressure corrected to DFT's, to 45% of their starting temperature, and then to 300 K in a few ps. r²SCAN+rVV10 then relaxed each glass's atoms and volume at 0 K. Springs kept the hot anions from pairing. So fast a quench leaves more disorder than a real glass has, and the composition may really crystallise or unmix. VASP then calculated the cells in r²SCAN+rVV10 at one k-point, without spin. A learned potential proposes how the ions follow a strain or a field, and directions in which it slides are pinned. That can leave one cell's modulus a fifth too high. The moduli are Voigt's averages, an upper bound. Neighbours are counted within 1.32 times the cation's usual distance to its three nearest anions, and their means are over the cations. The mean bond length averages each kind of bond's median. The formation energy is from the elements' crystals and molecules, with no correction. The electrons' responses are plain r²SCAN's. The spectrum is of independent electrons on a finer mesh, with the empty bands raised by HSE06's shift. Tauc's line is fitted where α is 30,000 to 200,000 per cm, and no gap is given where it ends well below the cells' lowest transitions. The index is at 633 nm, from ε∞ in a finite field, with that spectrum's dispersion.", "check_against_measurements": {"summary": "Against measurements on dense films and bulk glasses of oxides and oxynitrides, this method's mean error, and its root-mean-square error in a change, were: density 1% low and 5% (45 cases); Young's modulus 18% low and 21% (29 cases); index 1% high and 3% (34 cases); dielectric constant κ 3% low and 37% (76 cases); Tauc gap 13% low and 23% (31 cases, and 1 with no value). Over amorphous materials of all sorts, they were 1% high and 2% for 50 bond lengths, and 1% high and 13% for 53 coordination numbers. No formation energy or thermal conductivity was compared.", "properties": {"density": {"bar": "met", "least_change_taken_as_resolved": "12%"}, "Young's modulus": {"bar": "missed, with an error in a change of 21% (23% among films), against a bar of 11% and 64% for predicting no change", "least_change_taken_as_resolved": "26%"}, "refractive index": {"bar": "missed, with an error in a change of 4.1% among films, against a bar of 3.5% and 19% for predicting no change", "least_change_taken_as_resolved": "7%"}, "dielectric constant κ": {"bar": "missed, with an error in a change of 37% (45% among films), against a bar of 15% and 90% for predicting no change", "least_change_taken_as_resolved": "57%"}, "mean bond length": {"bar": "missed, with an error in a change of 2.7% among films, against a bar of 2% and 22% for predicting no change", "least_change_taken_as_resolved": "4%"}, "mean coordination number": {"bar": "missed, with an error in a change of 13% (15% among films), against a bar of 10% and 69% for predicting no change", "least_change_taken_as_resolved": "17%"}}}, "density_g_per_cm3": {"mean": 4.416, "standard_error": 0.04, "cells": 6}, "youngs_modulus_gpa": {"mean": 94.858, "standard_error": 5.205, "cells": 6}, "refractive_index": {"mean": 1.764, "standard_error": 0.009, "cells": 4}, "static_dielectric_constant": {"mean": 9.277, "standard_error": 0.28, "cells": 4}, "mean_coordination": {"mean": 4.474, "standard_error": 0.03, "cells": 6}, "mean_bond_length_angstrom": {"mean": 1.843, "standard_error": 0.003, "cells": 6}, "formation_energy_ev_per_atom": {"mean": -2.203, "standard_error": 0.006, "cells": 6}, "neighbours": {"Ga": {"O": {"number": 4.578, "median_distance_angstrom": 1.892}}, "O": {"Ga": {"number": 2.251, "median_distance_angstrom": 1.892}, "Si": {"number": 0.536, "median_distance_angstrom": 1.635}}, "Si": {"O": {"number": 4.083, "median_distance_angstrom": 1.635}}}, "notes_on_the_results": {"remarks": ["HSE06's highest filled and lowest empty levels at Γ, which may be a defect's, lie 3.93, 4.05, 3.80, 4.09 eV apart in the cells. It puts the six levels on each side of the gap 1.27 eV further apart, on average, than r²SCAN does.", "No Tauc gap is given, since the fitted line ends below the cells' lowest transitions.", "The cells' own indices are 1.752, 1.765, 1.749, 1.790, and those cells' mean density is 4.406 g/cm³."]}, "run_times": ["melt and quench on the learned potential PET-MAD-S 1.6, 6 runs (99 atoms): 1,923 to 4,540 s each on 16 vCPUs (AMD EPYC, Intel Xeon).", "r²SCAN+rVV10 relaxation in VASP, 6 runs (99 atoms): 463 to 1,542 s each on 16 vCPUs (AMD EPYC, Intel Xeon).", "r²SCAN response to a field in VASP, 4 runs (99 atoms): 1,075 to 2,278 s each on 16 vCPUs (AMD EPYC, Intel Xeon).", "r²SCAN+rVV10 force constants in VASP, 4 runs (99 atoms): 901 to 1,079 s each on 16 vCPUs (Intel Xeon).", "r²SCAN+rVV10 elastic constants in VASP, 6 runs (99 atoms): 1,430 to 2,176 s each on 16 vCPUs (AMD EPYC, Intel Xeon).", "HSE06 levels in VASP, 4 runs (99 atoms): 195 to 377 s each on 16 vCPUs (AMD EPYC, Intel Xeon).", "r²SCAN optical spectrum in VASP, 4 runs (99 atoms): 1,307 to 2,026 s each on 16 vCPUs (AMD EPYC, Intel Xeon)."]}